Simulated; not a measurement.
{"formula": "CrTiO3", "space_group": "P1", "property": "altermagnetism and spin splitting", "method": {"name": "r²SCAN+U (U = 1 eV on Cr and 1.4 eV on Ti)", "program": "dft", "known_error": "Its classing of a given order agreed with a second analysis for all 137 antiferromagnets in our tests, so it is as sure as the calculated order and structure."}, "notes": ["These values belong to the calculated collinear order, which may well not be the real one, and another order would have others.", "The remaining notes are on the crystal's structure and ground state.", "The crystal's structure is within 0.1 Å of space group P-1.", "In our tests on oxides, the gap in r²SCAN with a U missed measured ones by 0.5 eV on average, and was about as often too wide as too narrow.", "r²SCAN+U can choose the wrong magnetic order, or give one to a crystal that really has none.", "With a U, an order of the d orbitals can distort a crystal far more than it really does."], "caution": "The crystal's structure or ground state is in some doubt; see the notes after the results.", "values": {"is_altermagnet": false, "largest_spin_moment_within_a_sphere_μB": 2.44}, "structure": {"cell": {"a": 5.044, "b": 5.051, "c": 5.416, "alpha": 63.62, "beta": 63.24, "gamma": 60.21}, "sites": [["Cr", "1a", 0, 0, 0], ["Cr", "1a", 0.3109, 0.3073, 0.0706], ["Ti", "1a", 0.5062, 0.5144, 0.4756], ["Ti", "1a", 0.8122, 0.7907, 0.5949], ["O", "1a", 0.0923, 0.4006, 0.791], ["O", "1a", 0.2106, 0.92, 0.2779], ["O", "1a", 0.3939, 0.7096, 0.7894], ["O", "1a", 0.5988, 0.2077, 0.288], ["O", "1a", 0.7102, 0.1048, 0.7897], ["O", "1a", 0.9134, 0.6061, 0.2704]], "relaxed_in": "r²SCAN+U (U = 1 eV on Cr and 1.4 eV on Ti)", "starting_structure": "a calculated one from the Open Quantum Materials Database"}, "ground_state": {"method": "r²SCAN+U", "program": "dft", "energy_above_hull_meV_per_atom": 23, "magnetic_order": "antiferromagnetic"}, "notes_on_the_results": {"notes": ["In the calculated order, spins are opposed in all of the Cr1–Ti2 pairs at 2.76 Å and in all of the Cr2–Ti1 pairs at 2.76 Å. An element's sites are numbered as they come in the structure. The real crystal's pattern can be another.", "It isn't an altermagnet, since a translation takes one spin's atoms to the other's, which makes the two spins' bands the same at every k-point. None of the orders that were searched is one.", "The remaining notes are on the crystal's structure and ground state.", "The crystal's relaxation began in space group R-3 with 10 atoms in the primitive cell, and didn't keep that symmetry.", "The lowest calculated mixture of competing phases rests on the fitted energy of Cr, with which that metal's compounds are usually off by 0.1 eV for each of its atoms, and seldom by over 0.3. Alloys and other metal-rich compounds of Cr are left out in r²SCAN+U, and one of them might lower the mixture."]}}